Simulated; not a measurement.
{"formula": "CaSc2HfS6", "space_group": "R3", "property": "refractive index and optical absorption", "method": {"name": "r²SCAN by independent particles, moved to HSE06's gap, without excitons, local fields, phonons or spin–orbit coupling", "program": "dft", "known_error": "In our tests on 54 crystals with direct gaps over 1.2 eV, it missed the refractive index measured below the gap by 3% on average, while Abbe numbers were about a quarter too high, and absorption near the edge was often only half the measured."}, "notes": ["The onsets share the error of HSE06's gap. In our tests on 150 semiconductors to which it gave 1 to 4 eV, HSE06 missed the measured gap by 0.3 eV on average, and was up to about 1 eV too narrow in ionic ones.", "The remaining notes are on the crystal's structure and ground state.", "The gap in r²SCAN is typically 20 to 30% too narrow, by our tests."], "values": {"refractive_index_at_long_wavelengths": 2.55, "electronic_permittivity": 6.49, "refractive_index_at_589_nm": 2.77, "refractive_index_at_589_nm_by_polarisation": {"across c": 2.76, "along c": 2.79}, "birefringence_at_long_wavelengths": 0.009, "birefringence_at_589_nm": 0.027, "abbe_number": 8.0, "onset_of_direct_absorption_at_1_per_μm_eV": 2.91, "onset_above_band_gap_eV": 0.04, "onset_of_direct_absorption_at_10_per_μm_eV": 3.14, "direct_absorption_at_589_nm_per_μm": 0, "efficiency_of_an_ideal_solar_cell_0.5_μm_thick_by_direct_absorption_percent": 5.6}, "structure": {"cell": {"a": 6.575, "c": 17.836}, "sites": [["Ca", "3a", 0, 0, 0], ["Sc", "3a", 0, 0, 0.1994], ["Sc", "3a", 0, 0, 0.7048], ["Hf", "3a", 0, 0, 0.5121], ["S", "9b", 0.0023, 0.3217, 0.1106], ["S", "9b", 0.0606, 0.7066, 0.2738]], "relaxed_in": "r²SCAN", "starting_structure": "a calculated one from the Alexandria database"}, "ground_state": {"method": "r²SCAN", "program": "dft", "energy_above_hull_meV_per_atom": 53, "magnetic_order": "none"}, "notes_on_the_results": {"notes": ["Every transition is moved up by 0.67 eV, which makes the least direct gap 2.88 eV, as in HSE06. That is also its band gap, to within 0.02 eV.", "The transition across r²SCAN's least direct gap, at Γ, is allowed: its Kane energy 2|p|²/m is 1.07 eV, as a mean over polarisations (0.00 across c and 3.2 along c).", "Some polarisation reaches 1 per μm at 2.88 eV, and at 3.01 eV all of them do, a spread of 0.13 eV. By axis, it is first reached at 3.01 eV across c and 2.88 eV along c.", "Up to 10 eV, the mean ε₂, smoothed by 0.1 eV, has peaks of 9.3 at 4.0 eV and 6.3 at 7.2 eV.", "Sunlight (AM1.5G) offers 2.6 mA/cm² above the band gap of 2.87 eV, of which a film 500 nm thick on a mirror, with no reflection at its front, absorbs 2.4. With only the radiative loss of a perfect absorber with that gap, a film's efficiency would be 5.6%."]}, "run_times": {"this_property": ["HSE06 single point with band energies (10 atoms, 50 k-points, bands at 4 k-points): 29 s on 16 vCPUs (AMD EPYC).", "r²SCAN single point with independent-particle optics (10 atoms, 98 k-points, 110 bands, k·p interpolation between the k-points): 51 s on 4 vCPUs (AMD EPYC).", "r²SCAN single point with independent-particle optics (10 atoms, 98 k-points, 1 k-point for the optics, 38 empty bands): 21 s on 4 vCPUs (AMD EPYC).", "Together these used 13 vCPU-minutes."]}}